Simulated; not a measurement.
{"title": "H* + H* → H₂(g), at neighbouring atoms of two dimers in one row (Ge–H and Ge–H) on H-covered Ge(001)-2×1, strained by +1.5% in its plane", "sort": "recombinative desorption", "process": "epitaxy on Ge from the vapour, or its doping, pretreatment or contamination", "equation": "H* + H* → H₂(g)", "surface": "H-covered Ge(001)-2×1, strained by +1.5% in its plane: rows of dimers, eight to a cell. Each dangling bond bears H. The site is neighbouring atoms of two dimers in one row (Ge and Ge), which each bear H. In the equation, * marks a group on the surface.", "series": [{"series": "recombinative desorption, as the strain changes (reaction: H* + H* → H₂(g); crystal: Ge; face: (001)-2×1; cover of the other sites: H; at neighbouring atoms of two dimers in one row (Ge–H and Ge–H))", "what_changes": "the strain", "here": "strained by +1.5% in its plane"}, {"series": "recombinative desorption, as the crystal changes (reaction: H* + H* → H₂(g); face: (001)-2×1; cover of the other sites: H; site: neighbouring atoms of two dimers in one row; strain: strained by +1.5% in its plane)", "what_changes": "the crystal", "here": "Ge, at neighbouring atoms of two dimers in one row (Ge–H and Ge–H)"}, {"series": "recombinative desorption, as the site changes (reaction: H* + H* → H₂(g); crystal: Ge; face: (001)-2×1; cover of the other sites: H; strain: strained by +1.5% in its plane)", "what_changes": "the site", "here": "at neighbouring atoms of two dimers in one row (Ge–H and Ge–H)"}, {"series": "recombinative desorption, as the cover of the other sites changes (reaction: H* + H* → H₂(g); crystal: Ge; face: (001)-2×1; strain: strained by +1.5% in its plane; at neighbouring atoms of two dimers in one row (Ge–H and Ge–H))", "what_changes": "the cover of the other sites", "here": "H"}, {"series": "recombinative desorption, as the reaction changes (crystal: Ge; face: (001)-2×1; cover of the other sites: H; site: neighbouring atoms of two dimers in one row; strain: strained by +1.5% in its plane)", "what_changes": "the reaction", "here": "H* + H* → H₂(g), at neighbouring atoms of two dimers in one row (Ge–H and Ge–H)"}], "method": {"slab": "The slab has 7 atomic layers, and was built, before its strain, at the bulk's r²SCAN+rVV10 lattice constants. Its lowest two layers are held, as is the underside's ending of H. The top's reconstruction and cover were chosen, and weren't tested against others. For this record DFT relaxed all but the 64 held atoms of the slab's 160 (Ge₁₁₂H₄₈), in a periodic cell of 16.24 by 16.24 Å at 90° (2.64 nm²) that is 25 Å high.", "dft": "Plane-wave PAW DFT in our DFT code, with a cutoff of 510 eV (around which the plane waves fade out), the single k-point (0.25, 0.25), Gaussian smearing of 0.02 eV and a dipole correction. Each gas is one molecule in a box, at the same cutoff. Structures were converged on r²SCAN+rVV10's own forces, to 0.03 eV/Å unless a doubt says otherwise, by our optimiser, in which a learned potential only chooses the next point. Each energy is then a single point with a search for lower electronic states, magnetic ones included. The values in HSE06-D3(BJ), rev-vdW-DF2 and RPBE are such single points on r²SCAN+rVV10's structures, and not those methods' own minima or saddles. RPBE has no dispersion term, so can put a state that dispersion binds, as it does a large adsorbed molecule, far too high.", "search": "Paths were searched with the potential PET-MAD (PET-MAD-S 1.6, learned from r²SCAN without spin), with D3(BJ) added. From 1 choice of reacting atoms it relaxed 95 poses with the bonds half made, tried to climb from 1 of them to saddles, and drove the bonds from 10 other starts, and found 11 paths, repeats included. One of the lowest paths was then tried in DFT. Each saddle has a negative curvature in DFT, and was followed down on both sides. A lower path, or another reaction altogether, may exist.", "clusters": "A value “on a cluster” is the slab's in HSE06-D3(BJ), plus the named method's less HSE06-D3(BJ)'s on H16Ge9, which is cut from each structure around the reacting atoms, with H on its 12 cut bonds. A gas is its own cluster. Those runs are our DFT code's, all-electron and scalar-relativistic, with the functionals in x2c-TZVPPall with added diffuse functions, and with no counterpoise correction. Whatever the cluster leaves out, such as most of a molecule's binding by dispersion, stays the hybrid's. As a test of the cut, the change from r²SCAN+rVV10 to HSE06-D3(BJ) in the barrier differs by 0.01 eV between cluster and slab, or 1% of that value.", "zero_point_terms": "They are harmonic, from the vibrations of 11 atoms at and around the reacting bonds, with all the others held. Each is for r²SCAN+rVV10's own states, and needn't suit a method whose value is between others."}, "known_errors": ["This sort of step missed our check against measurements. Against 6 measured barriers to the desorption of H₂ from Si, Ge and diamond, and of HCl and HBr from Ge, with zero-point terms added and the lowest of our mechanisms for each, r²SCAN+rVV10 was off by 0.33 eV on average (15% of their mean size), and too high in 4. On the same structures the error was 0.34 eV (15%) in HSE06-D3(BJ), 0.43 eV (19%) in rev-vdW-DF2, 0.49 eV (21%) in RPBE. Of 8 differences over 0.3 eV between those cases, r²SCAN+rVV10 had the right sign in 8, and was off by 0.63 eV (39%) on average. Most of the references rest on desorption peaks with an assumed prefactor, and are uncertain by about 15%. The largest misses, on diamond, are each for one mechanism. ", "In 94 random steps of this kind, a second search with two to four times the tries found a path more than 0.1 eV lower, or one with no barrier, in 6, where barriers averaged 1.0 eV. Six slower ones hadn't ended, and neither search can find a mechanism that wasn't among its routes.", "On our structures, mostly of non-metals, VASP's single points repeated 133 of r²SCAN+rVV10's barriers to 0.008 eV on average (1% of their mean size), and 159 reaction energies to 0.012 eV (1%). A finer k-mesh moved such values by under 0.01 eV on average (under 1%), and by 0.17 eV at most.", "Energies are electronic ones, extrapolated to no smearing, with no zero-point, thermal or entropy terms and no spin–orbit coupling. They hold for this slab and coverage, and the slab's size wasn't varied for this case."], "reacting_bonds": {"site_and_mechanism": "the two groups join and leave", "bonds_to_form": ["H159–H160"], "bonds_to_break": ["Ge11–H159", "Ge15–H160"]}, "outcome": "One saddle was found on the path.", "values": [{"quantity": "barrier", "definition": "The energy of the saddle less that of the surface before the step.", "eV": {"r²SCAN+rVV10": 1.69, "HSE06-D3(BJ)": 1.76, "rev-vdW-DF2": 1.38, "RPBE": 1.44, "ωB97M-V on a cluster": 2.24}, "agreement": "The slab's 3 methods with dispersion span 0.38 eV, or 22% of r²SCAN+rVV10's value.", "zero_point_term_to_add_eV": {"r²SCAN+rVV10": -0.1}}, {"quantity": "reverse barrier", "definition": "The energy of the saddle less that of the path's end.", "eV": {"r²SCAN+rVV10": 0.11, "HSE06-D3(BJ)": 0.15, "rev-vdW-DF2": 0.08, "RPBE": 0.16, "ωB97M-V on a cluster": null}, "agreement": "The slab's 3 methods with dispersion span 0.07 eV, or 64% of r²SCAN+rVV10's value.", "zero_point_term_to_add_eV": {"r²SCAN+rVV10": 0.0}}, {"quantity": "reaction energy", "definition": "The energy of the products apart less that of the surface before the step. It's negative where the step releases energy. The surface after is the lowest of 3 relaxed forms.", "eV": {"r²SCAN+rVV10": 1.63, "HSE06-D3(BJ)": 1.68, "rev-vdW-DF2": 1.37, "RPBE": 1.26, "ωB97M-V on a cluster": null}, "agreement": "The slab's 3 methods with dispersion agree on the sign, and span 0.31 eV, or 19% of r²SCAN+rVV10's value. RPBE, without dispersion, has the same sign as r²SCAN+rVV10.", "zero_point_term_to_add_eV": {"r²SCAN+rVV10": -0.13}}, {"quantity": "reaction energy before anything leaves", "definition": "The energy of the path's end less that of the surface before the step.", "eV": {"r²SCAN+rVV10": 1.58, "HSE06-D3(BJ)": 1.61, "rev-vdW-DF2": 1.3, "RPBE": 1.28, "ωB97M-V on a cluster": null}, "agreement": "The slab's 3 methods with dispersion agree on the sign, and span 0.31 eV, or 20% of r²SCAN+rVV10's value. RPBE, without dispersion, has the same sign as r²SCAN+rVV10.", "zero_point_term_to_add_eV": {"r²SCAN+rVV10": -0.09}}, {"quantity": "desorption energy of what leaves", "definition": "The energy of the products apart less that of the path's end. It includes the surface's relaxation afterwards, and no barrier to it was searched for.", "eV": {"r²SCAN+rVV10": 0.05, "HSE06-D3(BJ)": 0.08, "rev-vdW-DF2": 0.08, "RPBE": -0.03, "ωB97M-V on a cluster": null}, "agreement": "The slab's 3 methods with dispersion agree on the sign, and span 0.03 eV.", "zero_point_term_to_add_eV": {"r²SCAN+rVV10": -0.04}}], "rate_constants": {"about": "log₁₀ of rates in s⁻¹ over one saddle at one site, by harmonic transition-state theory. Each takes its method's energies, and r²SCAN+rVV10's quantum vibrations of the atoms that the zero-point terms cover, with those under 50 cm⁻¹ raised to that. The spread is that of the methods with dispersion. It isn't the whole error, since tunnelling, other paths, anharmonic motion and the other atoms' entropy are left out. None is given where a barrier is too low for the theory, or from a molecule that the method binds by under 3kT. They haven't been checked against measurements, and aren't rates of growth or etching.", "tables": [{"of": "From the surface before the step over the saddle.", "rates": [{"celsius": 300, "log10_per_second": {"r²SCAN+rVV10": -0.9, "HSE06-D3(BJ)": -1.6, "rev-vdW-DF2": 1.8, "RPBE": 1.2, "ωB97M-V on a cluster": -5.8}, "spread_in_decades": 7.6}, {"celsius": 400, "log10_per_second": {"r²SCAN+rVV10": 1.2, "HSE06-D3(BJ)": 0.6, "rev-vdW-DF2": 3.5, "RPBE": 3.0, "ωB97M-V on a cluster": -3.0}, "spread_in_decades": 6.5}, {"celsius": 500, "log10_per_second": {"r²SCAN+rVV10": 2.8, "HSE06-D3(BJ)": 2.3, "rev-vdW-DF2": 4.8, "RPBE": 4.3, "ωB97M-V on a cluster": -0.9}, "spread_in_decades": 5.7}]}]}, "notes": ["ωB97M-V on a cluster gave no energy for the path's end and the surface after the step. A closed shell or a doublet on the cluster can't stand for the slab's spin."], "states": {"about": "All of these are r²SCAN+rVV10's, unless a key names another method. An atom's number is its place in the cell, and a bonded neighbour is any atom within about 1.3 times the sum of the covalent radii, which at a saddle can be a mere contact. Energies count from the surface before the step, with any arriving gas far away. An imaginary wavenumber is from DFT's curvature along a direction that the optimiser's model gave, so its size is a lower limit. Stiff vibrations are the harmonic ones above 1300 cm⁻¹, of the atoms around the reacting bonds alone. Bader's charges are left out where their basins were doubtful, and on a slab with covalent bonds between like atoms, where their signs can mislead. Löwdin's are on another scale, and are too positive by the electrons that their orbitals miss, as their mean shows. Atoms' moments are Hirshfeld's. A slab's gap and edges are those of the whole thin slab at its k-points, surface states and underside included, so they aren't the material's own. Those points omit Γ, so they can overstate even the slab's gap, and serve only to compare states. Where a molecule has no bound empty level, its LUMO is a state of its box. The dipole is the whole cell's, and is positive where its positive end is on top.", "in_order": [{"state": "the surface before the step", "is": "a minimum", "energy_eV": 0.0, "lengths_Å": {"H159–H160": 4.06, "Ge11–H159": 1.54, "Ge15–H160": 1.54}, "stiff_vibrations_per_cm": [2043, 2045, 2048, 2053], "bonded_neighbours_Å": {"Ge11": "H159 1.54, Ge23 2.46, Ge27 2.47, Ge12 2.50", "Ge15": "H160 1.54, Ge27 2.47, Ge31 2.47, Ge16 2.50", "H159": "Ge11 1.54", "H160": "Ge15 1.54"}, "loewdin_charges_e": {"Ge11": 0.09, "Ge15": 0.09, "H159": -0.02, "H160": -0.02, "mean of all atoms": 0.03}, "gap_eV": {"r²SCAN+rVV10": 1.72, "HSE06-D3(BJ)": 2.1}, "band_edges_from_the_vacuum_eV": {"r²SCAN+rVV10": {"highest_filled": -5.17, "lowest_empty": -3.46}, "HSE06-D3(BJ)": {"highest_filled": -5.34, "lowest_empty": -3.24}}, "dipole_e_Å": 0.16}, {"state": "the path's start", "is": "a minimum", "energy_eV": 0.0, "lengths_Å": {"H159–H160": 4.06, "Ge11–H159": 1.54, "Ge15–H160": 1.54}}, {"state": "the saddle", "is": "a saddle", "energy_eV": 1.69, "lengths_Å": {"H159–H160": 0.95, "Ge11–H159": 1.93, "Ge15–H160": 1.93}, "angles_deg": {"Ge11–H159–H160": 135, "Ge15–H160–H159": 135}, "imaginary_wavenumber_per_cm": 268, "stiff_vibrations_per_cm": [1431, 2042, 2046], "bonded_neighbours_Å": {"Ge11": "H159 1.93, Ge27 2.44, Ge12 2.52, Ge23 2.54", "Ge15": "H160 1.93, Ge27 2.44, Ge16 2.52, Ge31 2.54", "H159": "H160 0.95, Ge11 1.93", "H160": "H159 0.95, Ge15 1.93"}, "loewdin_charges_e": {"Ge11": 0.03, "Ge15": 0.03, "H159": 0.01, "H160": 0.01, "mean of all atoms": 0.03}, "gap_eV": {"r²SCAN+rVV10": 1.29, "HSE06-D3(BJ)": 1.63}, "dipole_e_Å": 0.12}, {"state": "the path's end", "is": "a minimum", "energy_eV": 1.58, "lengths_Å": {"H159–H160": 0.75, "Ge11–H159": 3.08, "Ge15–H160": 3.03}, "stiff_vibrations_per_cm": [2040, 2044, 4325], "bonded_neighbours_Å": {"Ge11": "Ge27 2.47, Ge23 2.47, Ge12 2.53", "Ge15": "Ge27 2.47, Ge31 2.47, Ge16 2.53", "H159": "H160 0.75", "H160": "H159 0.75"}, "loewdin_charges_e": {"Ge11": 0.01, "Ge15": 0.01, "H159": 0.03, "H160": 0.03, "mean of all atoms": 0.03}, "moments_muB": {"cell": 0.0, "Ge15": 0.48, "Ge11": -0.48}, "gap_eV": {"r²SCAN+rVV10": 0.92, "HSE06-D3(BJ)": 1.24}, "dipole_e_Å": 0.12}, {"state": "the surface after the step", "is": "a minimum", "stiff_vibrations_per_cm": [2041, 2045], "bonded_neighbours_Å": {"Ge11": "Ge27 2.47, Ge23 2.47, Ge12 2.53", "Ge15": "Ge27 2.47, Ge31 2.47, Ge16 2.53"}, "loewdin_charges_e": {"Ge11": 0.02, "Ge15": 0.02, "mean of all atoms": 0.03}, "moments_muB": {"cell": 0.0, "Ge15": 0.51, "Ge11": -0.51}, "gap_eV": {"r²SCAN+rVV10": 0.92, "HSE06-D3(BJ)": 1.24}, "band_edges_from_the_vacuum_eV": {"r²SCAN+rVV10": {"highest_filled": -5.03, "lowest_empty": -4.11}, "HSE06-D3(BJ)": {"highest_filled": -5.17, "lowest_empty": -3.93}}, "dipole_e_Å": 0.12}, {"state": "the leaving gas", "is": "a molecule of H₂", "lengths_Å": {"H159–H160": 0.74}, "stiff_vibrations_per_cm": [4433], "bonded_neighbours_Å": {"H159": "H160 0.74", "H160": "H159 0.74"}, "loewdin_charges_e": {"H159": 0.04, "H160": 0.04, "mean of all atoms": 0.04}, "homo_lumo_gap_eV": {"r²SCAN+rVV10": 10.91, "HSE06-D3(BJ)": 11.48}}]}, "structures": {"about": "Positions in Å of the reacting groups and the atoms that hold them, with the vacuum along +z. The slab is periodic in its plane, so two bonded atoms may be printed a cell apart. The minima and saddles are r²SCAN+rVV10's.", "the path's start": "Ge11 8.90 8.12 15.22; Ge12 11.40 8.12 15.22; Ge15 8.90 12.18 15.22; Ge16 11.40 12.18 15.22; Ge23 8.25 6.09 13.98; Ge27 8.25 10.15 13.98; Ge31 8.25 14.21 13.98; H159 8.38 8.12 16.67; H160 8.38 12.18 16.67", "the saddle": "Ge11 8.89 8.31 15.24; Ge12 11.41 8.16 15.20; Ge15 8.89 11.99 15.23; Ge16 11.41 12.14 15.20; Ge23 8.23 6.14 14.09; Ge27 8.28 10.15 13.75; Ge31 8.23 14.16 14.09; H159 8.63 9.68 16.58; H160 8.63 10.63 16.58", "the path's end": "Ge11 8.88 8.12 15.24; Ge12 11.41 8.12 15.22; Ge15 8.89 12.19 15.23; Ge16 11.41 12.19 15.22; Ge23 8.24 6.09 13.98; Ge27 8.23 10.15 14.00; Ge31 8.24 14.21 13.98; H159 9.16 9.82 17.79; H160 9.15 10.57 17.79"}, "run_times": ["relaxations with the learned potential PET-MAD and D3(BJ) (160 atoms): 31 s on 8 vCPUs (AMD EPYC).", "search for the step's paths with the learned potential PET-MAD and D3(BJ) (160 atoms): 867 s on 16 vCPUs (AMD EPYC).", "r²SCAN+rVV10 relaxation in our DFT code, with the learned potential PET-MAD choosing the steps, 4 runs (158 to 160 atoms): 108 to 721 s each on 16 vCPUs (AMD EPYC, Intel Xeon 6975P-C).", "r²SCAN+rVV10 single point in our DFT code, with a search for lower electronic states, 8 runs (158 to 160 atoms): 241 to 828 s each on 16 vCPUs (AMD EPYC, Intel Xeon).", "r²SCAN+rVV10 search for saddles and their ends in our DFT code, with the learned potential PET-MAD choosing the steps (160 atoms): 2,389 s on 16 vCPUs (AMD EPYC).", "r²SCAN+rVV10 relaxation of a molecule in our DFT code, with the learned potential PET-MAD choosing the steps (2 atoms): 24 s on 8 vCPUs (Intel Xeon).", "r²SCAN+rVV10 single point of a molecule in our DFT code, with a search for lower electronic states (2 atoms): 39 s on 8 vCPUs (Intel Xeon).", "rev-vdW-DF2 single point of a molecule in our DFT code, with a search for lower electronic states (2 atoms): 15 s on 8 vCPUs (Intel Xeon).", "RPBE single point of a molecule in our DFT code, with a search for lower electronic states (2 atoms): 10 s on 8 vCPUs (Intel Xeon).", "HSE06-D3(BJ) single point of a molecule in our DFT code, with a search for lower electronic states (2 atoms): 15 s on 8 vCPUs (Intel Xeon).", "rev-vdW-DF2 single point in our DFT code, with a search for lower electronic states (160 atoms): 552 s on 16 vCPUs (Intel Xeon).", "RPBE single point in our DFT code, with a search for lower electronic states (160 atoms): 143 s on 16 vCPUs (AMD EPYC).", "a run of our DFT code that needed more memory (160 atoms): 695 s on 16 vCPUs (Intel Xeon).", "HSE06-D3(BJ) single point in our DFT code, with a search for lower electronic states (160 atoms): 1,844 s on 32 vCPUs (AMD EPYC 9755).", "rev-vdW-DF2 single points on 3 structures in our DFT code, with a search for lower electronic states (160 atoms): 1,864 s on 16 vCPUs (Intel Xeon).", "RPBE single points on 3 structures in our DFT code, with a search for lower electronic states (160 atoms): 2,328 s on 16 vCPUs (Intel Xeon).", "HSE06-D3(BJ) single points on 3 structures in our DFT code, with a search for lower electronic states (160 atoms): 4,679 s on 32 vCPUs (AMD EPYC 9755).", "r²SCAN+rVV10 force constants by finite differences in our DFT code, 4 runs (158 to 160 atoms): 3,136 to 21,400 s each on 16 vCPUs (AMD EPYC, Intel Xeon).", "r²SCAN+rVV10 force constants by finite differences in our DFT code (2 atoms): 58 s on 8 vCPUs (Intel Xeon).", "single points of a molecule or a capped cluster in HSE06-D3(BJ), ωB97M-V, r²SCAN+rVV10, in a triple-zeta basis, in our DFT code, 3 runs (2 to 25 atoms): 4 to 82 s each on 8 vCPUs (AMD EPYC, AMD EPYC 9755)."]}